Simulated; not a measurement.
{"formula": "CrAu8Ga2", "space_group": "C2/m", "property": "plasma frequency and Fermi velocity", "method": {"name": "r²SCAN", "program": "The DFT code and BoltzTraP2 26.3.1", "known_error": "In our tests on 28 metals, its plasma frequencies missed the measured ones by 13% in the median and were mostly too high, most of all in the magnets Fe and FeSn, at 1.7 and 2.6 times the measured."}, "notes": ["BoltzTraP2 interpolated the bands from 6132 irreducible k-points. The sums over the Fermi surface are at 300 K, without spin–orbit coupling. The plasma frequency is Drude's, unscreened. All electrons are taken to have one mean free path λ, which isn't calculated. Correlations that make electrons heavier are left out.", "These are the figures of the magnetic order that is given, and can change much with that order.", "The remaining notes are on the crystal's structure and ground state.", "r²SCAN puts the magnetic metals Cr, Fe and Co too low in energy beside many of their compounds, so one that has been made can seem unstable, most of all where that element is among its competing phases.", "r²SCAN can give a metal moments that are too large, or that the real one lacks, and can choose the wrong order."], "caution": "The crystal's structure or ground state is in some doubt; see the notes after the results.", "values": {"plasma_frequency_eV": 5.21, "rms_fermi_velocity_1e5_m_per_s": 8.12, "resistivity_times_mean_free_path_1e-16_ohm_m2": 15.5, "lowest_plasma_frequency_eV": 4.52, "highest_plasma_frequency_eV": 5.93, "resistivity_times_mean_free_path_along_best_axis_1e-16_ohm_m2": 12.8, "resistivity_times_mean_free_path_along_worst_axis_1e-16_ohm_m2": 18.8, "spin_polarisation_of_current_percent": 0}, "structure": {"cell": {"a": 14.99, "b": 3.917, "c": 6.92, "beta": 110.04}, "sites": [["Cr", "2a", 0, 0, 0], ["Au", "4i", 0.1215, 0, 0.4439], ["Au", "4i", 0.1668, 0, 0.8817], ["Au", "4i", 0.3564, 0, 0.8377], ["Au", "4i", 0.4768, 0, 0.2828], ["Ga", "4i", 0.2798, 0, 0.3192]], "relaxed_in": "r²SCAN", "starting_structure": "a calculated one from the Alexandria database"}, "ground_state": {"method": "r²SCAN", "program": "dft", "energy_above_hull_meV_per_atom": 48, "magnetic_order": "ferromagnetic", "kind_of_order_is_decided_in_this_method": false}, "notes_on_the_results": {"notes": ["The plasma frequency is 5.93 eV along b, 5.10 at 17° from [101] and 4.52 at 25° from c, with a root mean square of 5.21.", "The resistivity times λ is 12.8 × 10⁻¹⁶ Ω m² along b, 16.1 at 17° from [101] and 18.8 at 25° from c, with a harmonic mean of 15.5.", "The mean plasma frequency is 3.68 eV for the majority spin and 3.69 eV for the minority spin, which add in squares. In these sums the two spins have 0.16 and 0.11 states per eV and atom, with root-mean-square velocities of 7.52 and 8.88 × 10⁵ m/s. With one relaxation time, the current's spin polarisation is 0%.", "The remaining notes are on the crystal's structure and ground state.", "The crystal's relaxation moved far from the starting structure.", "Started from a learned potential's guess instead, DFT relaxes the crystal into another form, with space group Immm and 17.42 Å³ per atom, which is 4 meV per atom lower."]}, "run_times": {"this_property": ["r²SCAN single point with band energies, 29 runs (11 atoms, 600 k-points, spin-polarised): from 22 s (bands at 121 k-points) to 72 s (bands at 320 k-points) on 16 vCPUs, summing to 24 min.", "BoltzTraP2, band interpolation and Boltzmann transport, 4 runs (11 atoms): from 12 s (12 bands, 338 irreducible k-points) to 51 s (12 bands, 2,436 irreducible k-points) on 4 vCPUs (AMD EPYC), summing to 94 s.", "BoltzTraP2, band interpolation and Boltzmann transport (11 atoms, 12 bands, 6,132 irreducible k-points): 2.1 min on 32 vCPUs (Intel Xeon).", "Together these used 7.5 vCPU-hours."]}}